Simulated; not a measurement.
{"formula": "Ca2Co2RhIr2B4", "space_group": "Fmmm", "property": "Bader charges", "method": {"name": "r²SCAN, with Bader's analysis of the density", "program": "our DFT code", "known_error": "In our tests on over 100 crystals, our DFT code's and VASP's mean charges of an element differed by 0.01 e in the median, and by about 0.3 e at most, in perchlorates, where our DFT code's match a calculation with all the electrons."}, "notes": ["A Bader charge is not an oxidation state: in a salt it's usually smaller, and in an alloy it also counts how the atoms share the space.", "Our own script averages the atoms' charges, and gives any maximum of the density on a bond between two like atoms of a non-metal or metalloid to those atoms.", "Electrons between the atoms, as in an electride, count as an atom's unless the density has a maximum there.", "The values leave out spin–orbit coupling.", "The remaining notes are on the crystal's structure and ground state.", "r²SCAN puts the magnetic metals Cr, Fe and Co too low in energy beside many of their compounds, so one that has been made can seem unstable, most of all where that element is among its competing phases."], "values": {"mean_charges_e": {"Ca": 1.4, "Co": 0.01, "Rh": -0.75, "Ir": -0.86, "B": -0.09}, "mean_basin_volumes_Å3": {"Ca": 12.7, "Co": 12.7, "Rh": 19.9, "Ir": 19.3, "B": 8.6}}, "structure": {"cell": {"a": 5.371, "b": 9.786, "c": 10.927}, "sites": [["Ca", "8i", 0, 0, 0.3563], ["Co", "8e", 0.25, 0.25, 0], ["Rh", "4a", 0, 0, 0], ["Ir", "8f", 0.25, 0.25, 0.25], ["B", "16m", 0, 0.1678, 0.1233]], "relaxed_in": "r²SCAN", "starting_structure": "a calculated one from the Open Quantum Materials Database"}, "ground_state": {"method": "r²SCAN", "program": "our DFT code", "energy_above_hull_meV_per_atom": 56, "magnetic_order": "none"}, "run_times": {"this_property": ["Our DFT code, r²SCAN single point with Bader charges (11 atoms, 9×9×9 k-mesh): 21 s on 16 vCPUs (Intel Xeon)."]}}